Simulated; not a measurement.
{"formula": "Sr2BiGaS5", "space_group": "Cmc2_1", "property": "spontaneous polarisation and its reversal", "method": {"name": "r²SCAN+rVV10, by the Berry phase along a path from a relaxed non-polar structure, at 0 K", "program": "The DFT code, with our own scripts for that structure, the path, the branch and the barrier", "known_error": "In our tests on 22 ferroelectric phases, the polarisation at 0 K was typically 28% from the one measured at finite temperature and usually too high, by half or more in all five with barriers under 5 meV per atom. At worst it was 6.6 times the measured one in SrBi₂Ta₂O₉ and 3.5 times in Sn₂P₂S₆, or 1.9 and 2.3 times other published values, which we took up only after seeing those misses. No measurement tests the barrier or the field."}, "notes": ["The polarisation is the change from the reference, a non-polar structure halfway to the reversed crystal, on the one branch that the Berry phase follows over 6 points of a path from there to the crystal, which are interpolated and not relaxed. It is the charge that this route carries, and one that moves other atoms, or turns whole molecules, can give another size or the opposite sign.", "The reference was relaxed with its symmetry held, and is given with its own axes, origin and order of sites.", "The ideal field comes from the path's steepest slope of the energy against the polarisation, with the whole crystal turning over at once. Real crystals switch at far lower fields, by moving the walls between domains, if they don't break down first.", "The search went on to far references, which take a large shear, or a shift of over 1.2 Å for some atom or 0.56 Å as a root mean square.", "Of three far references that were found, DFT was given only the one that a learned potential, PET-OMat, chose after relaxing each itself. No value here is the potential's.", "References were sought only in the crystal's primitive cell. An antipolar order that needs a larger cell wasn't tried, and could lie far lower, even below the crystal.", "Where a cation has a lone pair, as Pb, Bi and Sn can, r²SCAN can greatly overstate the polar distortion, as it did in PbTiO₃ and Sn₂P₂S₆.", "Spin–orbit coupling, which the path leaves out, may narrow the gap along it, and if it closes the gap the polarisation doesn't hold."], "caution": "Some of these results are doubtful; see the notes after them.", "values": {"spontaneous_polarisation_μC_per_cm2": 27.5, "switching_barrier_upper_bound_meV_per_atom": 177, "polar_well_depth_upper_bound_meV_per_atom": 162, "ideal_switching_field_upper_bound_MV_per_cm": 107, "its_components_along_the_axes_μC_per_cm2": {"c": 27.5}, "quanta_between_branches_μC_per_cm2": {"c": 45.8}, "shifts_along_the_polarisation_Å": {"Sr1": 0.35, "Sr2": -0.04, "Bi": -0.18, "Ga": 1.21, "S1": 0.0, "S2": -0.16, "S3": -0.04, "S4": 0.13, "S5": 0.07}, "reference_band_gap_eV": 0.22, "reference_energy_above_the_crystal_meV_per_atom": 162, "reference_structure": {"space_group": "Cmcm", "cell": {"a": 4.106, "b": 19.197, "c": 11.284}, "sites": [["Sr", "8f", 0, 0.4041, 0.0579], ["Bi", "4c", 0, 0.7314, 0.25], ["Ga", "4c", 0, 0.0958, 0.25], ["S", "4a", 0, 0, 0], ["S", "4c", 0, 0.5407, 0.25], ["S", "4c", 0, 0.8628, 0.25], ["S", "8f", 0, 0.1833, 0.0958]]}}, "structure": {"cell": {"a": 3.958, "b": 17.678, "c": 12.447}, "sites": [["Sr", "4a", 0, 0.1125, 0], ["Sr", "4a", 0, 0.1258, 0.3531], ["Bi", "4a", 0, 0.2044, 0.6498], ["Ga", "4a", 0, 0.4492, 0.2617], ["S", "4a", 0, 0.0275, 0.6642], ["S", "4a", 0, 0.2875, 0.9975], ["S", "4a", 0, 0.3242, 0.3153], ["S", "4a", 0, 0.3506, 0.6747], ["S", "4a", 0, 0.4922, 0.9203]], "relaxed_in": "r²SCAN+rVV10", "starting_structure": "a calculated one from the Alexandria database"}, "ground_state": {"method": "r²SCAN+rVV10", "program": "dft", "energy_above_hull_meV_per_atom": 4, "magnetic_order": "none"}, "notes_on_the_results": {"notes": ["The shifts of the crystal's sites run from the reference to the crystal, and are measured from the mean of the S atoms. The largest shift in any direction is 1.45 Å, of Ga.", "The path has a hump, 65% of the way from the crystal to the reference. It may be far smaller or absent on a better path, and another route could be easier. Without the hump, the barrier would be the reference's own height.", "The path has a gap at every point that was calculated.", "A far one, in space group C2/c, lies 345 meV per atom above the crystal. It gives no polarisation, since it has no gap, or one under 0.15 eV, in r²SCAN+rVV10 (whose gaps are usually too narrow).", "The remaining notes are on the crystal's structure and ground state.", "Spin–orbit coupling narrows the gap in r²SCAN+rVV10 little, if at all. In our tests on such compounds of Pb, Bi or Po, that gap was typically 20 to 30% narrower than HSE06's, which may itself be too wide."]}, "run_times": {"this_property": ["r²SCAN+rVV10 relaxation, 4 runs (18 atoms): from 11 s (40 k-points, 2 steps) to 30 s (108 k-points, 6 steps) on 16 vCPUs (AMD EPYC), summing to 80 s.", "r²SCAN+rVV10 single point, 2 runs (18 atoms): 10 s (80 k-points) and 23 s (240 k-points) on 16 vCPUs (AMD EPYC).", "r²SCAN+rVV10 single point with band energies, 2 runs (18 atoms, 80 k-points): 13 s (bands at 16 k-points) and 20 s (bands at 86 k-points) on 16 vCPUs (AMD EPYC).", "r²SCAN+rVV10 single point with Berry-phase polarisation, 6 runs (18 atoms, 147 k-points): 12 to 16 s each on 16 vCPUs (AMD EPYC), summing to 87 s.", "The learned potential PET-OMat, screening of polarisation-switching paths (18 atoms, 3 paths): 30 s on 4 vCPUs (AMD EPYC).", "Together these used 64 vCPU-minutes."]}}